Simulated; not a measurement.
{"formula": "Mn2PS6", "space_group": "P-31m", "property": "orbital make-up of the electronic states", "method": {"name": "r²SCAN+rVV10, with Löwdin's projections of the states", "program": "our DFT code", "known_error": "In our tests on 61 crystals, our DFT code and VASP agreed within 0.05 eV on a centre and 1 point on a share nine times in ten, but another choice of orbitals often changes a share by 10 to 60% of itself, and typically moves a centre by 0.1 eV, or by 0.3 for an early metal's d and 0.7 for a metal's p."}, "notes": ["Our DFT code projects the states on free atoms' orbitals, made orthogonal by Löwdin's method, and our own script averages over energy, so counts and shares are approximate.", "A shell's centre is the mean energy of the middle 80% of its filled states, over all its element's atoms, and its marks are the means around their 10% and 90% points. Its count includes its share of the bonds, so a formally empty shell has one too.", "Energies are from the valence-band top, and states are counted down to −12 eV, or −17 for P 3p and S 3p. A shell may have gaps between its marks, so its centre is a mean and needn't be a level. Weight in a distant band can pull a mark far out, and the centre too.", "The shares of the highest filled and the lowest empty state are means over any states that are degenerate with them. Those within 0.3 eV can differ, since a flatter band nearby can outweigh that state.", "The rest of the states lies in shells that aren't named, such as most elements' outer s, or in no orbital, as between the atoms. Most metals' empty p shells aren't projected on, so their neighbours' counts and shares take in part of that weight.", "The remaining notes are on the crystal's structure and ground state.", "Without a U, the gap in r²SCAN+rVV10 of a compound with moments on an open d shell can be several times too narrow.", "r²SCAN+rVV10 can choose the wrong magnetic order, or give one to a crystal that really has none."], "values": {"filled_shells": {"Mn 3d": {"electrons_per_atom": 5.4, "centre_eV": -3.72, "lower_mark_eV": -5.5, "upper_mark_eV": -1.9}, "P 3p": {"electrons_per_atom": 2.8, "centre_eV": null, "lower_mark_eV": null, "upper_mark_eV": -3.3}, "S 3p": {"electrons_per_atom": 4.5, "centre_eV": -3.78, "lower_mark_eV": -6.8, "upper_mark_eV": -1.5}}, "shares_within_0.3_eV_of_the_valence_band_top_percent": {"Mn 3d": 48, "S 3p": 34, "the rest": 18}, "shares_within_0.3_eV_of_the_conduction_band_bottom_percent": {"Mn 3d": 58, "S 3p": 33, "P 3p": 1, "the rest": 8}, "shares_of_the_highest_filled_state_percent": {"Mn 3d": 48, "S 3p": 35, "the rest": 17}, "shares_of_the_lowest_empty_state_percent": {"Mn 3d": 48, "S 3p": 42, "P 3p": 1, "the rest": 9}}, "structure": {"cell": {"a": 5.755, "c": 5.648}, "sites": [["Mn", "2c", "1/3", "2/3", 0], ["P", "1a", 0, 0, 0], ["S", "6k", 0.3266, 0, 0.2267]], "relaxed_in": "r²SCAN+rVV10", "starting_structure": "a calculated one from the Alexandria database"}, "ground_state": {"method": "r²SCAN+rVV10", "program": "our DFT code", "energy_above_hull_meV_per_atom": 34, "magnetic_order": "antiferromagnetic"}, "notes_on_the_results": {"notes": ["Part of P 3p lies far down, among the s bands, which pull its lower mark down to −14.3 eV, and can pull its centre too, which comes out at −8.11 eV, so neither is given as a value."]}, "run_times": {"this_property": ["Our DFT code, r²SCAN+rVV10 single point with density of states (18 atoms, 108 k-points, 605-point k-mesh for the density of states, spin-polarised): 27 s on 16 vCPUs (AMD EPYC)."]}}